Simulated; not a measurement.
{"formula": "BaNiO3", "space_group": "P6_3/mmc", "property": "point defect", "of": {"defect": "interstitial H"}, "method": {"name": "r²SCAN supercell at one k-point, searched from several starting structures in PBEsol, relaxed in VASP, given its energies by single points in our DFT code, corrected for its size, and set against HSE06's band edges", "program": "VASP 6.6.1 for the supercells' structures, with our DFT code for their energies, our DFT code for the band edges and the permittivity, and pydefect 0.10.1 for the correction", "known_error": "This sort of defect wasn't checked systematically, but donors' levels deeper than 0.1 eV were 0.4 eV from measured ones on average, and anion vacancies' 0.6 eV; formation energies were 0.5 eV off for Schottky and Frenkel pairs, nearly all in halides, and a like calculation of neutral oxygen vacancies was 0.8 eV off. All those tests but the oxygen vacancies' had VASP's energies for the supercells, and not our DFT code's. The cells weren't relaxed again in our DFT code, which would usually change the energies only slightly. A capture's relaxation and emission peak are more sensitive to that."}, "notes": ["Charges from +1 to −1 were calculated, in a supercell of 60 atoms whose images lie 9.6 Å apart. There, at one mean-value k-point, away from Γ, VASP relaxed 13 defect structures with PBEsol, and then, with r²SCAN, the best at each charge that the defect held. A relaxation stops, often at its first step in the second functional, once it is predicted to gain under 4 meV more in the first or 8 meV in the second, and that gain is counted. One that runs out of steps may have up to 50 meV left. The size correction (after Kumagai and Oba) uses a static permittivity of 12 to 103 by axis.", "The remaining notes are on the crystal's structure and ground state.", "The gap in r²SCAN is typically 20 to 30% too narrow, by our tests."], "structure": {"cell": {"a": 5.65, "c": 4.779}, "sites": [["Ba", "2c", "1/3", "2/3", 0.25], ["Ni", "2a", 0, 0, 0], ["O", "6h", 0.8533, 0.7066, 0.25]], "relaxed_in": "r²SCAN", "starting_structure": "a calculated one from the Materials Project"}, "values": {"host_band_gap_eV": 3.25, "stable_charges": [1, 0, -1], "transition_levels": [{"charges": "+1/0", "above_valence_band_eV": 2.43, "below_conduction_band_eV": 0.82}, {"charges": "0/-1", "above_valence_band_eV": 2.44, "below_conduction_band_eV": 0.81}], "formation_energy_with_fermi_level_at_valence_band_top_eV": {"+1": -1.34, "0": 1.09, "-1": 3.53}, "formation_energy_with_fermi_level_in_mid_gap_eV": 0.28, "growth_for_these_energies": {"favours_the_defect": "most", "chemical_potentials_from_elements_at_0_K_eV": {"H": -1.12}, "in_equilibrium_with": ["solid NiO from the Materials Project", "solid Ba(OH)₂ from the Materials Project"]}, "unpaired_electrons": {"+1": 0, "0": 1, "-1": 2}, "capture_of_a_carrier": {"charge_before": 0, "captures": "hole", "zero_phonon_line_eV": 2.43, "relaxation_energy_eV": null, "mean_phonon_energy_meV": null, "huang_rhys_factor": null, "classical_barrier_to_nonradiative_capture_eV": null, "emission_peak_if_radiative_eV": null, "emission_width_at_300_K_eV": null}}, "ground_state": {"method": "r²SCAN", "program": "our DFT code", "energy_above_hull_meV_per_atom": 0, "magnetic_order": "none"}, "notes_on_the_results": {"notes": ["Aligned by the mean electrostatic potential, HSE06's valence-band top lies 1.19 eV below r²SCAN's, and its conduction-band bottom 0.45 eV above r²SCAN's, whose gap is 1.61 eV with the supercell's settings. Unless it is said below, a deep level stays put while those edges move, so its depth changes by that edge's shift.", "The formation energies and levels are from single points in our DFT code with r²SCAN, at the same k-point, on the structures that VASP relaxed: the perfect cell's and the defect's at charges of +1, 0 and −1. The elements' energies are our DFT code's too, as the chemical potentials are. The structures, the spins, the orbitals that decide which states count and the relaxation that follows a capture are VASP's. So are r²SCAN's own gap and band edges above.", "At a charge of +1, it has 1 O at 0.99 Å. At a charge of 0, with one unpaired electron and 71% of the atoms' spin on one Ni, it has 1 O at 0.96 Å. At a charge of −1, with two unpaired electrons and 71% of the atoms' spin on two Ni, it has 1 O at 0.96 Å.", "From H₂ gas at 1000 K and 1 bar, whatever else that would form, H⁺ costs −1.75 eV with the Fermi level at the valence-band top.", "At a charge of 0 the defect can capture a hole from the valence-band top, which frees 2.43 eV. The energy that the atoms then give to phonons is uncertain, since before they move the captured carrier may lie partly in a band, so it isn't given, and nor is what follows from it. Any error in HSE06's gap passes into these energies.", "H is bonded at −1 as it is at +1, so it isn't a hydride there, and the two electrons are on the host.", "H₂ and O₂ are taken as no richer than at 1000 K and 1 bar, and all else is at 0 K. Steam and hydrogen's other gaseous compounds are counted only as solids at 0 K, so in a crystal that hydrogen reduces easily the true formation energy is higher. With the Fermi level less than 1.34 eV above the valence-band top its energy is below zero, so it would form until it had pushed the Fermi level back.", "The charge 0 is stable by only 0.01 eV, which is within this method's error, so it may not be stable at all. Each charge's spin was chosen at a k-point that splits degenerate levels, and in PBEsol unless another came close there, so a higher one may be the true one. Only its likeliest places were calculated, so a lower one may have been missed. Only the nearest neighbours are listed, so longer bonds may be left out. The host's Ni may turn high-spin beside a defect, which wasn't sought, so lower states may have been missed. In such a compound of Ni, HSE06's gap may be too wide as well as too narrow, and the levels' depths err with it. The edges' error also passes into the formation energies of charged states, and of those with a shallow or localised carrier.", "The remaining notes are on the crystal's structure and ground state.", "The crystal's relaxation began in space group P6_3mc with 10 atoms in the primitive cell, and ended within 0.03 Å of the higher symmetry of space group P6_3/mmc."]}, "run_times": {"this_property": ["Our DFT code, r²SCAN single point, 5 runs: from 7 s (10 atoms, 80 k-points) to 43 s (61 atoms, 1 k-point, spin-polarised) on 4 vCPUs, summing to 2.2 min.", "Our DFT code, HSE06 single point with band energies (10 atoms, 80 k-points, bands at 2 k-points): 26 s on 16 vCPUs (AMD EPYC).", "Our DFT code, r²SCAN single point with band energies (10 atoms, 150 k-points, bands at 4 k-points): 11 s on 4 vCPUs (AMD EPYC).", "Our DFT code, r²SCAN DFPT Γ-point phonons, permittivity and Born charges with their ground state (10 atoms, 150 k-points, further k-points of its own for the field's response): 18 s on 16 vCPUs (AMD EPYC).", "Our DFT code, r²SCAN DFPT Γ-point phonons with their ground state (10 atoms, 576 k-points): 32 s on 16 vCPUs (AMD EPYC).", "pydefect, finite-size charge corrections, 16 runs: 2 to 3 s each on 4 vCPUs, summing to 39 s.", "Its runs, timed or not, include those on the perfect crystal, and any on an element, but not those behind its hull of competing phases."]}}